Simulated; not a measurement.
{"material": "amorphous SiO₂/largely crystalline HfO₂ with an oxide layer of 75% Mg and 25% V", "family": "dipole layers between amorphous silica and largely crystalline hafnia", "design": {"dopant": "V", "codopant": "Mg", "share": 75}, "added_cations_1e14_per_cm2": {"Mg": 5.44, "V": 1.81}, "method": "Learned potentials made this structure. NEP89 quenched the two films, and PET-MAD relaxed them, and then, with every mass set to 25 u, melted the middle of the stack at 5000 K, held it at 3200 K for 4.5 ps, cooled it to 1400 K in 9 ps and then to 100 K, and relaxed it. r²SCAN at 500 eV (PAW, Γ point, dipole correction) then relaxed it for up to 12 steps, towards 0.12 eV/Å. Atoms tagged 0 stayed where the potentials put them, and those tagged 2 moved as one body. The undoped stacks' and crystalline oxides' values were calculated beforehand in the DFT code, with the same PAW files. A threshold shift is the vacuum step of a blank, which is the same stack with a layer of HfO₂, less this stack's.", "check_against_measurements": "This method missed its check: for six elements, differences between mean shifts were 0.32 V off, where 0.25 was allowed and predicting no change gives 0.44. That supports a large change's direction, and not its size. The other quantities are unchecked. No measured shift was compared for V.", "limits": "There is no silicon channel, gate metal or fixed charge, and the layer was put at the interface by hand. The potentials have no explicit long-range electrostatics. PET-MAD's energies favour large dipoles more than r²SCAN's do, so it probably exaggerates differences between layers. The slab's free faces can set its gap. The melt's height is fixed by an assumed volume for each oxide, which the added thickness mostly repeats.", "note": "This is one small glass. Its step scatters from glass to glass by 0.6 to 1.2 V, depending on the layer, so only the mean of many is a prediction. A state's shares are as the DFT code divides it among the atoms, and another division would give other shares.", "zero_of_the_shifts": "The blank only adds HfO₂ to HfO₂, which should shift nothing, yet its vacuum step lies 0.26 ± 0.05 V from that of the stack with no layer, for an unknown cause. So the zero of these shifts is unsure by about that much, and those from the blank were mostly more negative than the measured ones.", "threshold_shift_of_all_cells_V": {"mean": -0.298, "standard_error": 0.081, "cells": 127, "mean_from_the_stack_with_no_layer": -0.029}, "r2SCAN": {"vacuum_step_hafnia_less_silica_eV": -1.07, "slab_gap_eV": 1.966, "highest_filled_state_shares": {"O": 0.92, "Si": 0.0, "Hf": 0.06, "Mg": 0.01, "V": 0.01}, "lowest_empty_state_shares": {"O": 0.27, "Si": 0.01, "Hf": 0.0, "Mg": 0.01, "V": 0.71}, "threshold_shift_V": -0.281, "largest_force_left_eV_per_angstrom": 0.115, "dopants": {"Mg": {"effective_coordination_number": 4.25, "oxygen_bond_angstrom": 2.011, "share_of_its_oxygens_on_Si": 0.3, "share_of_its_oxygens_on_Hf": 0.65}, "V": {"effective_coordination_number": 3.62, "oxygen_bond_angstrom": 1.705, "share_of_its_oxygens_on_Si": 0.33, "share_of_its_oxygens_on_Hf": 0.33}}, "Si_O_Si_bridges": 44, "oxygens_on_one_Si": 8, "O_O_bonds": 0}, "structure_from_the_learned_potentials": {"cell_angstrom": [10.5, 10.5, 28.0], "elements": "O O O O Si O O Si O Si O Si O O O O O Si Si O O Si Si Si O Si O O O Si O O O Si Si O O O Si O Si O O Si O Si O O Si O O O O O Si O O O O O O Si O Si Si O O O Si O O Si O O Hf O O O O O Hf O Hf Hf O O O Hf Hf O Hf Hf O O Hf Hf O O O O O O O O O Hf O O Hf Hf O O O O O O O Hf O O O Hf Hf Hf O Hf Hf O O O Hf O O O Hf O O O Hf O Hf O Hf O O O Mg O O O Mg V V O O Mg Mg Mg O Mg O O O", "tags": "1110101011001110101010100111111101010000011100000000000110011100111100011122121222121121222221111111221212212122121121211121112222122112211121221111111111111111111", "positions_angstrom": [[9.72, 2.743, 11.803], [7.806, 7.948, 9.843], [1.867, 3.215, 11.922], [5.884, 2.443, 5.402], [0.605, 3.151, 10.984], [0.564, 1.267, 5.317], [9.517, 0.118, 11.248], [8.22, 1.629, 8.202], [9.022, 5.95, 8.976], [4.454, 5.004, 10.181], [4.979, 0.571, 7.167], [3.121, 4.092, 7.584], [7.772, 8.147, 12.586], [0.974, 9.716, 9.74], [4.435, 5.232, 11.86], [8.508, 2.124, 5.162], [9.547, 6.625, 11.438], [9.2, 8.319, 5.779], [1.578, 8.41, 8.948], [8.0, 7.351, 5.173], [5.575, 0.914, 9.748], [5.835, 0.018, 8.42], [7.958, 7.214, 11.304], [1.862, 1.843, 8.679], [3.276, 1.653, 5.533], [4.5, 7.751, 8.933], [8.33, 1.962, 9.759], [3.261, 4.872, 9.048], [6.573, 4.381, 13.408], [10.262, 6.018, 9.995], [4.528, 4.215, 14.96], [0.852, 7.083, 9.546], [7.012, 6.582, 7.45], [5.897, 5.584, 12.558], [3.934, 6.487, 6.072], [3.114, 8.369, 9.481], [9.583, 1.3, 7.399], [5.411, 6.386, 5.377], [4.66, 1.943, 6.352], [0.157, 7.94, 5.13], [6.974, 6.236, 5.849], [1.429, 0.594, 12.276], [3.191, 1.816, 9.587], [8.712, 1.526, 11.271], [1.915, 0.639, 7.587], [9.534, 1.0, 5.795], [1.792, 3.168, 7.716], [2.84, 7.321, 5.212], [8.152, 7.243, 8.41], [7.395, 0.229, 8.014], [2.162, 9.77, 5.326], [4.149, 7.168, 7.513], [7.429, 4.682, 5.53], [3.195, 5.057, 6.297], [1.643, 8.293, 5.709], [0.662, 8.683, 12.028], [5.068, 6.495, 9.792], [9.048, 9.944, 5.528], [7.467, 2.858, 7.444], [7.028, 5.905, 11.419], [5.164, 3.541, 10.13], [6.565, 8.241, 13.79], [4.41, 3.12, 7.441], [1.981, 0.748, 5.942], [4.567, 2.011, 10.448], [0.666, 2.038, 9.765], [5.561, 8.957, 8.738], [4.435, 1.746, 12.016], [7.337, 3.072, 5.836], [9.196, 7.953, 7.382], [1.437, 8.235, 7.306], [0.584, 10.155, 11.298], [1.505, 6.42, 13.144], [3.062, 0.773, 18.032], [2.122, 0.45, 22.442], [0.369, 6.849, 22.866], [3.498, 1.519, 14.912], [2.125, 9.697, 20.858], [7.476, 0.422, 18.844], [5.623, 9.704, 20.855], [9.121, 0.451, 22.44], [5.622, 7.177, 21.055], [9.073, 9.599, 18.634], [5.622, 0.454, 22.439], [0.395, 3.381, 19.297], [5.671, 3.284, 17.086], [5.622, 1.927, 21.049], [7.341, 1.722, 17.248], [7.373, 8.291, 21.338], [7.373, 4.408, 22.812], [5.622, 5.703, 22.443], [0.374, 3.036, 21.34], [3.873, 4.408, 22.815], [9.448, 4.384, 14.383], [7.045, 7.142, 17.216], [3.636, 7.395, 17.233], [5.501, 8.502, 17.125], [7.668, 5.608, 18.506], [9.215, 2.848, 17.076], [1.857, 3.979, 14.404], [0.372, 4.406, 22.812], [9.123, 7.172, 21.046], [0.289, 8.413, 19.276], [7.375, 6.851, 22.865], [7.223, 8.406, 19.104], [7.373, 3.041, 21.338], [2.122, 7.169, 21.052], [10.5, 5.205, 17.343], [3.871, 8.289, 21.342], [9.175, 4.23, 18.591], [7.372, 9.658, 22.813], [0.371, 9.656, 22.809], [6.849, 5.43, 15.972], [2.122, 1.919, 21.051], [1.932, 8.591, 17.185], [3.86, 8.769, 19.191], [3.87, 6.849, 22.87], [5.798, 4.485, 18.748], [9.123, 1.922, 21.051], [10.194, 7.936, 14.447], [5.192, 6.165, 17.994], [2.096, 4.313, 18.674], [3.872, 3.04, 21.34], [0.283, 3.894, 15.599], [0.364, 4.598, 10.293], [1.952, 9.817, 18.726], [2.122, 5.7, 22.444], [5.622, 4.455, 20.857], [3.872, 1.599, 22.866], [3.874, 9.658, 22.815], [3.855, 2.046, 16.763], [7.371, 1.601, 22.864], [9.12, 9.7, 20.855], [3.94, 3.53, 19.16], [5.656, 9.779, 18.666], [9.123, 4.449, 20.854], [0.372, 1.598, 22.87], [7.407, 3.097, 19.076], [2.052, 2.06, 13.618], [2.204, 3.258, 17.007], [9.122, 5.702, 22.438], [9.054, 8.002, 17.28], [0.373, 8.286, 21.337], [2.124, 4.448, 20.859], [7.324, 7.971, 15.21], [3.394, 6.747, 15.512], [8.937, 8.961, 15.556], [8.672, 0.146, 16.581], [5.9, 9.652, 13.678], [2.315, 6.197, 18.274], [3.052, 5.48, 14.147], [0.192, 7.352, 12.979], [6.138, 4.08, 15.264], [0.517, 1.884, 15.009], [7.552, 1.631, 12.366], [0.524, 7.161, 17.69], [8.237, 3.198, 13.482], [5.82, 0.947, 13.111], [5.635, 6.916, 13.441], [10.343, 1.205, 16.691], [5.539, 0.769, 17.245], [0.202, 0.318, 18.352], [7.025, 2.487, 15.139]]}, "structure_after_r2SCAN": {"cell_angstrom": [10.5, 10.5, 28.0], "elements": "O O O O Si O O Si O Si O Si O O O O O Si Si O O Si Si Si O Si O O O Si O O O Si Si O O O Si O Si O O Si O Si O O Si O O O O O Si O O O O O O Si O Si Si O O O Si O O Si O O Hf O O O O O Hf O Hf Hf O O O Hf Hf O Hf Hf O O Hf Hf O O O O O O O O O Hf O O Hf Hf O O O O O O O Hf O O O Hf Hf Hf O Hf Hf O O O Hf O O O Hf O O O Hf O Hf O Hf O O O Mg O O O Mg V V O O Mg Mg Mg O Mg O O O", "tags": "1110101011001110101010100111111101010000011100000000000110011100111100011122121222121121222221111111221212212122121121211121112222122112211121221111111111111111111", "positions_angstrom": [[9.733, 2.598, 11.77], [7.841, 8.004, 9.805], [1.9, 3.199, 11.745], [5.884, 2.443, 5.402], [0.566, 3.071, 10.921], [0.564, 1.267, 5.317], [9.513, 0.02, 11.188], [8.22, 1.629, 8.202], [8.991, 5.928, 8.932], [4.447, 4.979, 10.141], [4.979, 0.571, 7.167], [3.121, 4.092, 7.584], [7.811, 8.176, 12.508], [0.911, 9.574, 9.706], [4.436, 5.212, 11.812], [8.508, 2.124, 5.162], [9.554, 6.606, 11.352], [9.2, 8.319, 5.779], [1.581, 8.314, 8.934], [8.0, 7.351, 5.173], [5.555, 0.893, 9.762], [5.835, 0.018, 8.42], [7.982, 7.235, 11.237], [1.862, 1.843, 8.679], [3.276, 1.653, 5.533], [4.502, 7.742, 8.935], [8.334, 1.962, 9.743], [3.242, 4.863, 9.042], [6.668, 4.297, 13.143], [10.244, 5.944, 9.926], [4.578, 4.181, 14.524], [0.894, 6.943, 9.48], [7.012, 6.582, 7.45], [5.956, 5.555, 12.433], [3.934, 6.487, 6.072], [3.106, 8.316, 9.5], [9.583, 1.3, 7.399], [5.411, 6.386, 5.377], [4.66, 1.943, 6.352], [0.157, 7.94, 5.13], [6.974, 6.236, 5.849], [1.535, 0.526, 12.057], [3.185, 1.803, 9.579], [8.696, 1.41, 11.217], [1.915, 0.639, 7.587], [9.534, 1.0, 5.795], [1.792, 3.168, 7.716], [2.84, 7.321, 5.212], [8.152, 7.243, 8.41], [7.395, 0.229, 8.014], [2.162, 9.77, 5.326], [4.149, 7.168, 7.513], [7.429, 4.682, 5.53], [3.195, 5.057, 6.297], [1.643, 8.293, 5.709], [0.578, 8.676, 12.126], [5.07, 6.464, 9.758], [9.048, 9.944, 5.528], [7.467, 2.858, 7.444], [7.048, 5.932, 11.279], [5.152, 3.513, 10.119], [6.543, 8.234, 13.65], [4.41, 3.12, 7.441], [1.981, 0.748, 5.942], [4.547, 1.991, 10.449], [0.628, 1.963, 9.706], [5.548, 8.958, 8.739], [4.347, 1.748, 12.032], [7.337, 3.072, 5.836], [9.196, 7.953, 7.382], [1.437, 8.235, 7.306], [0.577, 10.065, 11.238], [1.574, 6.226, 12.646], [3.479, 0.287, 17.93], [2.07, 0.117, 22.005], [0.318, 6.516, 22.429], [3.689, 1.386, 14.72], [2.074, 9.364, 20.42], [7.444, 0.123, 18.414], [5.571, 9.371, 20.417], [9.069, 0.118, 22.003], [5.571, 6.844, 20.618], [9.082, 9.342, 18.241], [5.57, 0.121, 22.001], [0.316, 3.057, 18.881], [5.615, 3.072, 16.688], [5.57, 1.594, 20.611], [7.407, 1.416, 16.846], [7.322, 7.958, 20.901], [7.321, 4.076, 22.374], [5.57, 5.371, 22.006], [0.322, 2.704, 20.903], [3.822, 4.075, 22.377], [9.549, 4.301, 14.056], [7.014, 6.953, 16.927], [3.611, 7.121, 16.776], [5.421, 8.286, 16.73], [7.627, 5.345, 18.177], [9.214, 2.607, 16.64], [1.994, 3.834, 14.205], [0.32, 4.074, 22.374], [9.071, 6.839, 20.608], [0.309, 8.113, 18.849], [7.324, 6.518, 22.428], [7.169, 8.142, 18.692], [7.321, 2.708, 20.9], [2.07, 6.837, 20.614], [10.525, 4.918, 17.019], [3.819, 7.956, 20.904], [9.131, 3.958, 18.188], [7.321, 9.326, 22.376], [0.319, 9.323, 22.371], [6.92, 5.197, 15.666], [2.071, 1.587, 20.613], [1.925, 8.352, 16.748], [3.802, 8.333, 18.796], [3.818, 6.516, 22.433], [5.789, 4.253, 18.34], [9.072, 1.59, 20.613], [10.355, 7.423, 14.413], [5.174, 5.908, 17.556], [2.015, 4.006, 18.269], [3.82, 2.707, 20.902], [0.344, 3.672, 15.249], [0.234, 4.491, 10.227], [1.973, 9.489, 18.343], [2.07, 5.367, 22.006], [5.57, 4.122, 20.419], [3.82, 1.267, 22.429], [3.822, 9.325, 22.378], [3.919, 1.778, 16.626], [7.319, 1.268, 22.426], [9.068, 9.367, 20.418], [3.9, 3.194, 18.673], [5.486, 9.585, 18.225], [9.071, 4.116, 20.416], [0.32, 1.265, 22.432], [7.376, 2.8, 18.628], [2.287, 1.95, 13.358], [2.073, 2.723, 16.756], [9.07, 5.37, 22.0], [9.076, 7.735, 16.956], [0.321, 7.953, 20.9], [2.073, 4.116, 20.421], [7.341, 7.863, 15.015], [3.354, 6.59, 15.023], [9.052, 8.681, 15.23], [8.792, -0.097, 16.213], [5.858, 9.628, 13.568], [2.321, 5.852, 17.75], [3.105, 5.322, 13.645], [0.267, 7.159, 12.827], [6.12, 3.897, 14.965], [0.62, 1.699, 14.623], [7.507, 1.509, 12.255], [0.52, 6.894, 17.221], [8.277, 3.112, 13.26], [5.789, 1.011, 13.263], [5.67, 6.891, 13.279], [10.461, 1.02, 16.339], [5.624, 0.523, 16.727], [0.279, 0.054, 17.985], [6.961, 2.271, 14.751]]}, "run_times": ["melt and quench of 2 cells with the learned potential PET-MAD, 64 runs (163 atoms): 3,228 to 6,364 s each on 4 vCPUs (AMD EPYC, Intel Xeon).", "r²SCAN relaxation, 128 runs (163 atoms): 107 to 753 s each on 16 vCPUs (AMD EPYC, Intel Xeon).", "HSE06 single point, 4 runs (163 atoms): 547 to 902 s each on 16 vCPUs (AMD EPYC, Intel Xeon)."]}